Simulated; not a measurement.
{"material": "amorphous SiO₂/largely crystalline HfO₂ with an oxide layer of 50% Ca and 50% Ce, at 10.9×10¹⁴ cations/cm²", "family": "thinner and thicker dipole layers between amorphous silica and largely crystalline hafnia", "design": {"dopant": "Ca", "codopant": "Ce", "share": 50, "cations": 12}, "added_cations_1e14_per_cm2": {"Ca": 5.44, "Ce": 5.44}, "method": "Learned potentials made this structure. NEP89 quenched the two films, and PET-MAD relaxed them, and then, with every mass set to 25 u, melted the middle of the stack at 5000 K, held it at 3200 K for 4.5 ps, cooled it to 1400 K in 9 ps and then to 100 K, and relaxed it. r²SCAN at 500 eV (PAW, Γ point, dipole correction) then relaxed it for up to 12 steps, towards 0.12 eV/Å. Atoms tagged 0 stayed where the potentials put them, and those tagged 2 moved as one body. The undoped stacks' and crystalline oxides' values were calculated beforehand in the DFT code, with the same PAW files. A threshold shift is the vacuum step of a blank, which is the same stack with a layer of HfO₂, less this stack's. The blank's layer has as many cations as this one. What HSE06 adds to the blank is taken from a blank with eight. No cell was tested for whether bonds still join the silica to the hafnia.", "check_against_measurements": "At this dose the method failed its check. With La, Al and Y, mean shifts from the blank were 0.37 V off, where predicting no shift gives 0.29, though the three came out in the measured order. From the stack with no layer, which wasn't the check's zero, they were 0.20 V off. The measured values were interpolated or scaled from other doses, and the other elements and quantities are unchecked at this one. No measured shift was compared for Ca. No measured shift was compared for Ce.", "limits": "There is no silicon channel, gate metal or fixed charge, and the layer was put at the interface by hand. The potentials have no explicit long-range electrostatics. PET-MAD's energies favour large dipoles more than r²SCAN's do, so it probably exaggerates differences between layers. The slab's free faces can set its gap. The melt's height is fixed by an assumed volume for each oxide, which the added thickness mostly repeats.", "note": "This is one small glass. Its step scatters from glass to glass by 0.6 to 1.2 V, depending on the layer, so only the mean of many is a prediction. A state's shares are as the DFT code divides it among the atoms, and another division would give other shares.", "zero_of_the_shifts": "The blank only adds HfO₂ to HfO₂, which should shift nothing, yet its vacuum step lies 0.41 ± 0.05 V from that of the stack with no layer, for an unknown cause. So the zero of these shifts is unsure by about that much, and those from the blank were mostly more negative than the measured ones.", "threshold_shift_of_all_cells_V": {"mean": -0.842, "standard_error": 0.06, "cells": 122, "mean_from_the_stack_with_no_layer": -0.416}, "r2SCAN": {"vacuum_step_hafnia_less_silica_eV": -0.663, "slab_gap_eV": 1.267, "highest_filled_state_shares": {"Si": 0.0, "O": 0.94, "Hf": 0.05, "Ce": 0.0, "Ca": 0.01}, "lowest_empty_state_shares": {"Si": 0.0, "O": 0.03, "Hf": 0.0, "Ce": 0.97, "Ca": 0.0}, "threshold_shift_V": -0.994, "largest_force_left_eV_per_angstrom": 0.7, "dopants": {"Ca": {"effective_coordination_number": 5.44, "oxygen_bond_angstrom": 2.349, "share_of_its_oxygens_on_Si": 0.57, "share_of_its_oxygens_on_Hf": 0.37}, "Ce": {"effective_coordination_number": 3.53, "oxygen_bond_angstrom": 2.139, "share_of_its_oxygens_on_Si": 0.5, "share_of_its_oxygens_on_Hf": 0.2}}, "Si_O_Si_bridges": 38, "oxygens_on_one_Si": 20, "O_O_bonds": 0}, "structure_from_the_learned_potentials": {"cell_angstrom": [10.5, 10.5, 30.0], "elements": "Si O Si Si Si O O O O Si O O Si O O O O O Si O O Si O O Si Si O Si O Si O O O O Si O O Si O Si O O O Si Si O Si Si Si O Si O O O Si O O O O O O O O Si O O O O O Si O O Hf O Hf O O O O O O Hf O O O Hf Hf O Hf O O Hf Hf Hf O O Hf O Hf O O Hf Hf Hf O Hf O O O Hf O O Hf Hf Hf O O O O O O Hf O O Hf O O O O O O O O O O Hf O O Hf Hf O O O O Ce O O O Ce Ca O Ce O O Ca O O Ce O O Ca Ce O O Ce O O Ca O Ca O O O Ca", "tags": "000010011100010000011100110110011101101110000110110000111001101111001000221212122212212122222111211121122122221122122121122111222221111112111111111111111111111111111111111111", "positions_angstrom": [[8.664, 9.329, 6.125], [10.185, 8.838, 6.064], [7.684, 6.596, 5.978], [7.259, 2.282, 8.404], [7.524, 8.15, 11.596], [2.057, 10.131, 6.046], [5.978, 1.662, 7.61], [2.93, 10.29, 15.529], [1.77, 4.087, 11.946], [2.859, 2.382, 8.972], [9.453, 3.037, 5.131], [3.985, 9.291, 7.521], [4.941, 5.082, 6.151], [0.576, 7.575, 10.523], [10.035, 4.465, 7.38], [1.264, 8.725, 8.11], [8.048, 9.364, 7.645], [1.68, 3.224, 8.177], [7.469, 8.053, 8.444], [3.704, 0.166, 12.317], [3.604, 7.436, 9.5], [6.916, 4.073, 13.964], [6.226, 5.941, 5.635], [8.746, 0.332, 5.515], [5.277, 4.471, 9.088], [5.357, 6.033, 11.896], [8.416, 2.32, 7.289], [2.154, 1.192, 15.792], [4.113, 3.368, 9.274], [5.539, 1.998, 6.064], [4.389, 0.881, 5.794], [6.027, 7.545, 11.902], [8.468, 7.158, 12.432], [7.699, 1.64, 9.808], [3.386, 0.126, 6.835], [2.822, 1.634, 10.452], [0.514, 4.867, 9.845], [2.026, 5.938, 5.999], [7.872, 8.046, 10.005], [3.358, 0.032, 10.731], [6.765, 3.784, 8.957], [6.88, 1.986, 5.142], [7.811, 8.13, 5.377], [4.512, 8.522, 8.822], [0.859, 4.606, 8.294], [9.888, 0.112, 13.104], [9.199, 6.012, 13.302], [1.22, 8.806, 6.488], [0.322, 4.069, 11.309], [6.304, 4.873, 12.586], [9.922, 4.499, 5.751], [8.8, 5.603, 5.356], [1.813, 5.718, 7.599], [5.887, 7.891, 8.304], [6.007, 6.781, 17.408], [8.196, 1.358, 16.163], [7.57, 9.676, 12.086], [4.932, 5.23, 7.755], [3.539, 5.602, 5.533], [2.03, 9.68, 10.523], [9.685, 4.938, 12.147], [0.9, 5.006, 5.235], [4.597, 9.854, 9.915], [0.873, 8.868, 9.685], [10.026, 2.694, 11.058], [0.881, 7.871, 16.532], [4.967, 3.49, 5.84], [1.839, 7.519, 5.746], [10.263, 6.668, 14.283], [8.409, 1.913, 5.718], [7.998, 6.759, 7.592], [3.024, 1.074, 8.079], [6.259, 5.186, 23.343], [7.37, 3.436, 23.053], [4.478, 10.398, 20.709], [10.092, 10.434, 22.855], [8.397, 0.042, 19.102], [7.701, 1.687, 24.867], [5.041, 1.784, 16.999], [4.892, 1.683, 24.818], [10.091, 3.429, 22.851], [3.594, 10.433, 24.442], [2.712, 7.821, 14.541], [2.122, 10.432, 23.05], [7.372, 10.438, 23.053], [2.832, 7.01, 16.455], [1.007, 1.683, 23.332], [6.004, 5.177, 21.186], [1.009, 8.683, 23.334], [2.45, 8.684, 24.864], [2.45, 1.686, 24.858], [8.847, 3.433, 24.44], [1.009, 5.182, 23.333], [9.845, 3.408, 20.766], [5.908, 10.496, 19.258], [8.739, 5.126, 20.872], [6.26, 8.687, 23.341], [8.67, 1.691, 21.027], [9.869, 6.984, 20.71], [3.41, 5.365, 20.635], [4.843, 10.436, 22.859], [4.627, 6.97, 20.793], [1.848, 5.027, 19.335], [8.846, 10.436, 24.442], [7.703, 5.184, 24.869], [2.071, 1.663, 19.467], [10.144, 1.684, 24.811], [4.893, 5.185, 24.817], [2.121, 6.933, 23.051], [6.256, 1.686, 23.342], [2.865, 2.409, 14.952], [0.762, 1.71, 21.207], [3.595, 6.932, 24.443], [3.592, 3.433, 24.442], [9.895, 10.468, 20.716], [10.09, 6.932, 22.851], [4.893, 8.683, 24.814], [3.475, 1.712, 21.028], [2.45, 5.183, 24.863], [2.068, 1.862, 17.298], [5.978, 1.739, 21.215], [8.849, 6.934, 24.442], [7.703, 8.69, 24.868], [0.527, 0.307, 19.068], [4.577, 3.465, 20.717], [3.506, 8.574, 20.749], [4.842, 6.934, 22.858], [10.145, 5.181, 24.808], [4.842, 3.434, 22.859], [2.122, 3.435, 23.046], [10.145, 8.679, 24.81], [4.866, 6.44, 16.315], [0.674, 8.728, 21.167], [5.568, 6.497, 19.016], [6.053, 8.602, 21.084], [7.315, 8.84, 19.436], [0.745, 5.067, 21.2], [7.371, 6.937, 23.058], [7.196, 1.686, 19.615], [7.284, 5.101, 19.435], [0.695, 6.71, 19.194], [8.46, 3.295, 19.035], [8.74, 8.771, 20.908], [9.998, 3.944, 16.467], [4.307, 8.894, 13.665], [0.642, 3.365, 19.161], [5.77, 9.671, 14.744], [3.262, 3.378, 19.118], [7.926, 0.277, 14.497], [1.791, 8.818, 19.097], [6.515, 8.331, 17.52], [0.52, 8.965, 14.806], [3.951, 6.323, 12.534], [5.946, 3.422, 19.213], [7.828, 3.587, 11.179], [0.567, 0.847, 15.521], [2.448, 5.269, 17.372], [4.245, 3.448, 16.7], [7.514, 2.708, 13.289], [8.993, 9.123, 15.258], [4.707, 10.016, 17.197], [9.99, 2.197, 17.188], [7.212, 5.657, 17.351], [5.764, 3.875, 15.039], [9.271, 0.523, 11.179], [10.141, 9.965, 9.686], [8.302, 6.987, 19.281], [2.339, 6.358, 10.902], [3.456, 8.183, 17.783], [3.08, 2.493, 12.761], [3.267, 0.106, 19.094], [5.381, 5.412, 10.373], [8.147, 5.178, 14.297], [9.374, 6.116, 16.405]]}, "structure_after_r2SCAN": {"cell_angstrom": [10.5, 10.5, 30.0], "elements": "Si O Si Si Si O O O O Si O O Si O O O O O Si O O Si O O Si Si O Si O Si O O O O Si O O Si O Si O O O Si Si O Si Si Si O Si O O O Si O O O O O O O O Si O O O O O Si O O Hf O Hf O O O O O O Hf O O O Hf Hf O Hf O O Hf Hf Hf O O Hf O Hf O O Hf Hf Hf O Hf O O O Hf O O Hf Hf Hf O O O O O O Hf O O Hf O O O O O O O O O O Hf O O Hf Hf O O O O Ce O O O Ce Ca O Ce O O Ca O O Ce O O Ca Ce O O Ce O O Ca O Ca O O O Ca", "tags": "000010011100010000011100110110011101101110000110110000111001101111001000221212122212212122222111211121122122221122122121122111222221111112111111111111111111111111111111111111", "positions_angstrom": [[8.664, 9.329, 6.125], [10.185, 8.838, 6.064], [7.684, 6.596, 5.978], [7.259, 2.282, 8.404], [7.43, 8.154, 11.61], [2.057, 10.131, 6.046], [5.978, 1.662, 7.61], [3.377, 10.383, 15.122], [1.723, 4.148, 11.929], [2.886, 2.417, 8.943], [9.453, 3.037, 5.131], [3.985, 9.291, 7.521], [4.941, 5.082, 6.151], [0.618, 7.633, 10.571], [10.035, 4.465, 7.38], [1.264, 8.725, 8.11], [8.048, 9.364, 7.645], [1.68, 3.224, 8.177], [7.469, 8.053, 8.444], [3.862, 0.339, 12.21], [3.644, 7.443, 9.58], [7.358, 4.095, 13.852], [6.226, 5.941, 5.635], [8.746, 0.332, 5.515], [5.342, 4.479, 9.058], [5.527, 5.831, 11.875], [8.416, 2.32, 7.289], [2.664, 1.34, 15.31], [4.145, 3.414, 9.333], [5.539, 1.998, 6.064], [4.389, 0.881, 5.794], [5.946, 7.446, 11.965], [8.452, 7.281, 12.468], [7.633, 1.663, 9.824], [3.386, 0.126, 6.835], [2.82, 1.691, 10.413], [0.542, 4.931, 9.812], [2.026, 5.938, 5.999], [7.823, 8.042, 10.024], [3.392, 0.117, 10.676], [6.817, 3.799, 8.823], [6.88, 1.986, 5.142], [7.811, 8.13, 5.377], [4.512, 8.522, 8.822], [0.859, 4.606, 8.294], [9.922, 0.052, 12.928], [9.386, 6.155, 13.172], [1.22, 8.806, 6.488], [0.319, 4.11, 11.238], [6.69, 4.856, 12.491], [9.922, 4.499, 5.751], [8.8, 5.603, 5.356], [1.813, 5.718, 7.599], [5.887, 7.891, 8.304], [6.548, 6.993, 16.81], [8.703, 1.686, 16.105], [7.355, 9.697, 12.053], [4.932, 5.23, 7.755], [3.539, 5.602, 5.533], [2.078, 9.727, 10.515], [9.705, 5.089, 11.95], [0.9, 5.006, 5.235], [4.624, 9.883, 9.886], [0.909, 8.9, 9.691], [10.022, 2.744, 10.938], [1.488, 8.03, 16.02], [4.967, 3.49, 5.84], [1.839, 7.519, 5.746], [10.554, 6.902, 13.956], [8.409, 1.913, 5.718], [7.998, 6.759, 7.592], [3.024, 1.074, 8.079], [6.772, 5.295, 22.759], [7.883, 3.545, 22.468], [4.973, 10.488, 20.178], [10.605, 10.543, 22.271], [8.884, 0.105, 18.572], [8.214, 1.796, 24.282], [5.696, 1.788, 16.722], [5.405, 1.793, 24.234], [10.604, 3.538, 22.267], [4.107, 10.542, 23.858], [3.215, 7.998, 13.88], [2.635, 10.542, 22.466], [7.885, 10.547, 22.469], [3.397, 7.111, 15.86], [1.52, 1.792, 22.748], [6.501, 5.296, 20.59], [1.522, 8.792, 22.75], [2.963, 8.793, 24.28], [2.962, 1.795, 24.274], [9.36, 3.542, 23.856], [1.522, 5.291, 22.749], [10.304, 3.541, 20.2], [6.408, 10.548, 18.76], [9.219, 5.267, 20.294], [6.772, 8.797, 22.757], [9.157, 1.823, 20.368], [10.391, 7.092, 20.132], [3.913, 5.495, 20.034], [5.356, 10.545, 22.275], [5.134, 7.087, 20.221], [2.356, 5.149, 18.773], [9.359, 10.545, 23.858], [8.216, 5.294, 24.285], [2.549, 1.736, 18.992], [10.657, 1.793, 24.227], [5.406, 5.294, 24.233], [2.634, 7.042, 22.467], [6.769, 1.796, 22.758], [3.492, 2.516, 14.556], [1.237, 1.818, 20.648], [4.108, 7.042, 23.859], [4.105, 3.542, 23.858], [10.364, 10.573, 20.138], [10.602, 7.041, 22.267], [5.406, 8.792, 24.23], [3.981, 1.801, 20.509], [2.963, 5.292, 24.279], [2.596, 1.982, 16.823], [6.51, 1.906, 20.574], [9.362, 7.043, 23.858], [8.216, 8.799, 24.284], [1.024, 0.392, 18.529], [5.107, 3.567, 20.164], [4.002, 8.674, 20.185], [5.354, 7.043, 22.274], [10.658, 5.291, 24.224], [5.354, 3.543, 22.275], [2.635, 3.544, 22.462], [10.658, 8.788, 24.226], [5.451, 6.857, 15.617], [1.177, 8.806, 20.559], [6.079, 6.693, 18.416], [6.553, 8.683, 20.551], [7.825, 8.931, 18.92], [1.249, 5.213, 20.601], [7.884, 7.046, 22.474], [7.684, 1.794, 18.92], [7.766, 5.239, 18.836], [1.139, 6.776, 18.517], [8.954, 3.467, 18.446], [9.232, 8.845, 20.388], [10.721, 4.492, 16.115], [4.816, 9.297, 13.464], [1.146, 3.475, 18.626], [6.19, 10.161, 14.673], [3.725, 3.459, 18.633], [8.27, 0.44, 14.562], [2.276, 8.915, 18.515], [7.111, 8.514, 16.962], [0.905, 9.168, 14.384], [4.09, 5.438, 12.393], [6.402, 3.605, 18.583], [7.939, 3.731, 10.988], [1.084, 1.11, 14.937], [3.133, 5.382, 16.836], [4.766, 3.417, 16.472], [7.896, 2.7, 13.183], [9.53, 9.35, 15.26], [5.192, 10.115, 16.83], [10.6, 2.672, 16.637], [7.68, 5.814, 16.784], [6.209, 3.957, 14.921], [9.179, 0.568, 11.087], [10.174, 9.995, 9.682], [8.906, 7.115, 18.625], [2.376, 6.425, 11.092], [3.945, 8.232, 17.246], [3.488, 3.049, 12.457], [3.742, 0.191, 18.577], [5.726, 5.432, 10.289], [8.524, 5.208, 14.204], [9.99, 6.644, 16.388]]}, "run_times": ["melt and quench of 2 cells with the learned potential PET-MAD, 64 runs (174 atoms): 2,897 to 6,172 s each on 4 vCPUs (AMD EPYC, Intel Xeon).", "r²SCAN relaxation, 128 runs (174 atoms): 492 to 6,508 s each on 16 vCPUs (AMD EPYC, Intel Xeon).", "HSE06 single point, 3 runs (174 atoms): 1,021 to 1,399 s each on 16 vCPUs (Intel Xeon)."]}